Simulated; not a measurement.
{"formula": "Yb3O4Br", "space_group": "Cmcm", "property": "orbital make-up of the electronic states", "method": {"name": "r²SCAN, with Löwdin's projections of the states", "program": "our DFT code", "known_error": "In our tests on 61 crystals, our DFT code and VASP agreed within 0.05 eV on a centre and 1 point on a share nine times in ten, but another choice of orbitals often changes a share by 10 to 60% of itself, and typically moves a centre by 0.1 eV, or by 0.3 for an early metal's d and 0.7 for a metal's p."}, "notes": ["Our DFT code projects the states on free atoms' orbitals, made orthogonal by Löwdin's method, and our own script averages over energy, so counts and shares are approximate.", "A shell's centre is the mean energy of the middle 80% of its filled states, over all its element's atoms, and its marks are the means around their 10% and 90% points. Its count includes its share of the bonds, so a formally empty shell has one too.", "What a shell has below the lowest energy that is counted, as in the 2s bands of N, O and F, is left out, so its count can be short.", "Energies are from the valence-band top, and states are counted down to −12 eV. A shell may have gaps between its marks, so its centre is a mean and needn't be a level. Weight in a distant band can pull a mark far out, and the centre too.", "The shares of the highest filled and the lowest empty state are means over any states that are degenerate with them. Those within 0.3 eV can differ, since a flatter band nearby can outweigh that state.", "The rest of the states lies in shells that aren't named, such as most elements' outer s, or in no orbital, as between the atoms. Most metals' empty p shells aren't projected on, so their neighbours' counts and shares take in part of that weight.", "The d shell of Yb is wide enough to take in part of the neighbours' states, so its weight in the filled states can be too high.", "These states are calculated without spin–orbit coupling, which would split Br 4p and Yb 4f.", "The remaining notes are on the crystal's structure and ground state.", "r²SCAN binds trivalent Yb too weakly, by about 0.6 eV for each Yb atom beyond its usual error, and divalent YbCl₂ by 0.4, in our tests against measurement. It also puts Yb's filled 4f levels too high, which narrows the gap of a compound of divalent Yb or closes it.", "Beside the open 4f shell of trivalent Ce, Eu or Yb, the gap in r²SCAN usually opens at the 4f levels, and was 4 to 8 times too narrow in our tests on five oxides.", "r²SCAN can choose the wrong magnetic order, or give one to a crystal that really has none."], "caution": "The crystal's structure or ground state is in some doubt; see the notes after the results.", "structure": {"cell": {"a": 3.992, "b": 11.538, "c": 11.362}, "sites": [["Yb", "4c", 0, 0.3796, 0.25], ["Yb", "8f", 0, 0.3165, 0.6023], ["O", "4c", 0, 0.5656, 0.25], ["O", "4c", 0, 0.8076, 0.25], ["O", "8f", 0, 0.2694, 0.0895], ["Br", "4a", 0, 0, 0]], "relaxed_in": "r²SCAN", "starting_structure": "a guess, made by putting other elements into another crystal's structure, and relaxing or resizing it with learned potentials"}, "values": {"filled_shells": {"Yb 5d": {"electrons_per_atom": 1.2, "centre_eV": -2.93, "lower_mark_eV": -4.1, "upper_mark_eV": -1.4}, "Yb 4f": {"electrons_per_atom": 13.0, "centre_eV": -1.56, "lower_mark_eV": -2.7, "upper_mark_eV": -0.6}, "O 2p": {"electrons_per_atom": 4.9, "centre_eV": -2.34, "lower_mark_eV": -3.8, "upper_mark_eV": -0.8}, "Br 4p": {"electrons_per_atom": 5.3, "centre_eV": -2.43, "lower_mark_eV": -3.8, "upper_mark_eV": -1.1}}, "shares_within_0.3_eV_of_the_valence_band_top_percent": {"Yb 4f": 67, "O 2p": 28, "Yb 5d": 2, "Br 4p": 1, "the rest": 1}, "shares_within_0.3_eV_of_the_conduction_band_bottom_percent": {"Yb 4f": 91, "O 2p": 7, "Yb 5d": 1, "the rest": 1}, "shares_of_the_highest_filled_state_percent": {"Yb 4f": 62, "O 2p": 33, "Yb 5d": 3, "the rest": 2}, "shares_of_the_lowest_empty_state_percent": {"Yb 4f": 98, "Yb 5d": 1, "O 2p": 1}, "other_spins_edge_below_the_valence_band_top_eV": 0.5, "other_spins_edge_above_the_conduction_band_bottom_eV": 3.74, "top_and_bottom_have_opposite_spins": false}, "ground_state": {"method": "r²SCAN", "program": "our DFT code", "energy_above_hull_meV_per_atom": 20, "magnetic_order": "ferromagnetic", "kind_of_order_is_decided_in_this_method": false}, "notes_on_the_results": {"notes": ["The remaining notes are on the crystal's structure and ground state.", "The magnetic order is undecided, since the lowest states are too close to rank with confidence."]}, "run_times": {"this_property": ["Our DFT code, r²SCAN single point with density of states (16 atoms, 192 k-points, 1,125-point k-mesh for the density of states, spin-polarised): 66 s on 16 vCPUs (AMD EPYC)."]}}